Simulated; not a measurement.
{"formula": "Ga2CrMoO6", "space_group": "C2/c", "property": "electric field gradients and quadrupole couplings", "method": {"name": "r²SCAN+U (U = 1 eV on Cr and 2.7 eV on Mo)", "program": "dft", "known_error": "In our tests on 74 crystals, none a known magnet or with a U, 83 quadrupole couplings lay typically 10% from the measured ones, but small ones can be far off, and in four salts with nearly degenerate d orbitals Fe's Mössbauer splittings were mostly 1.6 to 3 times too large."}, "notes": ["The gradients are for atoms at rest. Vzz is the tensor's principal value of largest size. A coupling is the size of eQVzz/h, for the isotope's tabulated quadrupole moment Q (Stone, IAEA, INDC(NDS)-0833, 2021). A site's number counts its element's sites in the structure's order.", "The gradients are those of the magnetic state, whose order, uneven filling of the orbitals or slight distortion can give a site a gradient or an asymmetry that the structure's symmetry forbids. Where it makes a site's atoms differ, the largest is given. An NQR line leaves out the hyperfine field of that order, which would split it.", "The remaining notes are on the crystal's structure and ground state.", "The gap in r²SCAN+U may be too narrow, but a U on Mo or W can also open a gap in a crystal that is really a metal.", "r²SCAN+U can choose the wrong magnetic order, or give one to a crystal that really has none."], "caution": "Some of these results are doubtful; see the notes after them.", "values": {"sites": {"Ga": {"Vzz_1e21_V_per_m2": -3.49, "asymmetry": 0.98, "isotope": "69Ga", "quadrupole_coupling_size_MHz": 14.4, "highest_NQR_line_MHz": 8.27}, "Cr": {"Vzz_1e21_V_per_m2": 1.98, "asymmetry": 0.3, "isotope": "53Cr", "quadrupole_coupling_size_MHz": 7.18, "highest_NQR_line_MHz": 3.64}, "Mo": {"Vzz_1e21_V_per_m2": -3.4, "asymmetry": 0.27, "isotope": "95Mo", "quadrupole_coupling_size_MHz": 1.81, "highest_NQR_line_MHz": 0.535}, "O1": {"Vzz_1e21_V_per_m2": 3.97, "asymmetry": 0.24, "isotope": "17O", "quadrupole_coupling_size_MHz": 2.46, "highest_NQR_line_MHz": 0.729}, "O2": {"Vzz_1e21_V_per_m2": -7.69, "asymmetry": 0.8, "isotope": "17O", "quadrupole_coupling_size_MHz": 4.76, "highest_NQR_line_MHz": 1.3}, "O3": {"Vzz_1e21_V_per_m2": -9.61, "asymmetry": 0.28, "isotope": "17O", "quadrupole_coupling_size_MHz": 5.95, "highest_NQR_line_MHz": 1.76}}}, "structure": {"cell": {"a": 9.673, "b": 8.916, "c": 5.314, "beta": 100.68}, "sites": [["Ga", "8f", 0.1916, 0.0929, 0.3077], ["Cr", "4e", 0, 0.4093, 0.25], ["Mo", "4e", 0, 0.7653, 0.25], ["O", "8f", 0.1107, 0.4183, 0.6134], ["O", "8f", 0.1153, 0.2564, 0.1286], ["O", "8f", 0.1338, 0.0755, 0.6168]], "relaxed_in": "r²SCAN+U (U = 1 eV on Cr and 2.7 eV on Mo)", "starting_structure": "a calculated one from the Alexandria database"}, "ground_state": {"method": "r²SCAN+U", "program": "dft", "energy_above_hull_meV_per_atom": 7, "magnetic_order": "antiferromagnetic"}, "notes_on_the_results": {"notes": ["By Löwdin's projections, Ga's p orbital along the axis of Vzz holds 0.44 electrons, and the two across it 0.42 each on average. These counts move charge from anions to cations, so they compare only between sites with like neighbours, and to about 0.03 electron. In our tests an imbalance of under 0.2 electron followed the gradient poorly.", "Where the asymmetry is near 1, Vzz's sign and axis say little."]}, "run_times": {"this_property": ["r²SCAN+U single point with electric field gradients (40 atoms, 112 k-points, spin-polarised): 1.8 min on 16 vCPUs (AMD EPYC).", "r²SCAN+U single point (40 atoms, 112 k-points, spin-polarised): 2.5 min on 16 vCPUs (AMD EPYC).", "Together these used 68 vCPU-minutes."]}}